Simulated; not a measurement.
{"material": "amorphous SiO₂/largely crystalline HfO₂ with an oxide layer of 75% W and 25% Pb", "family": "dipole layers between amorphous silica and largely crystalline hafnia", "design": {"dopant": "Pb", "codopant": "W", "share": 75}, "added_cations_1e14_per_cm2": {"Pb": 1.81, "W": 5.44}, "method": "Learned potentials made this structure. NEP89 quenched the two films, and PET-MAD relaxed them, and then, with every mass set to 25 u, melted the middle of the stack at 5000 K, held it at 3200 K for 4.5 ps, cooled it to 1400 K in 9 ps and then to 100 K, and relaxed it. r²SCAN at 500 eV (PAW, Γ point, dipole correction) then relaxed it for up to 12 steps, towards 0.12 eV/Å. Atoms tagged 0 stayed where the potentials put them, and those tagged 2 moved as one body. The undoped stacks' and crystalline oxides' values were calculated beforehand in the DFT code, with the same PAW files. A threshold shift is the vacuum step of a blank, which is the same stack with a layer of HfO₂, less this stack's.", "check_against_measurements": "This method missed its check: for six elements, differences between mean shifts were 0.32 V off, where 0.25 was allowed and predicting no change gives 0.44. That supports a large change's direction, and not its size. The other quantities are unchecked. No measured shift was compared for Pb. No measured shift was compared for W.", "limits": "There is no silicon channel, gate metal or fixed charge, and the layer was put at the interface by hand. The potentials have no explicit long-range electrostatics. PET-MAD's energies favour large dipoles more than r²SCAN's do, so it probably exaggerates differences between layers. The slab's free faces can set its gap. The melt's height is fixed by an assumed volume for each oxide, which the added thickness mostly repeats.", "note": "This is one small glass. Its step scatters from glass to glass by 0.6 to 1.2 V, depending on the layer, so only the mean of many is a prediction. A state's shares are as the DFT code divides it among the atoms, and another division would give other shares.", "zero_of_the_shifts": "The blank only adds HfO₂ to HfO₂, which should shift nothing, yet its vacuum step lies 0.26 ± 0.05 V from that of the stack with no layer, for an unknown cause. So the zero of these shifts is unsure by about that much, and those from the blank were mostly more negative than the measured ones.", "threshold_shift_of_all_cells_V": {"mean": -0.523, "standard_error": 0.065, "cells": 128, "mean_from_the_stack_with_no_layer": -0.258}, "r2SCAN": {"vacuum_step_hafnia_less_silica_eV": -0.496, "slab_gap_eV": 3.263, "highest_filled_state_shares": {"Si": 0.0, "O": 0.96, "Hf": 0.04, "W": 0.0, "Pb": 0.0}, "lowest_empty_state_shares": {"Si": 0.0, "O": 0.39, "Hf": 0.05, "W": 0.44, "Pb": 0.12}, "threshold_shift_V": -1.03, "largest_force_left_eV_per_angstrom": 0.084, "dopants": {"Pb": {"effective_coordination_number": 3.36, "oxygen_bond_angstrom": 2.39, "share_of_its_oxygens_on_Si": 0.0, "share_of_its_oxygens_on_Hf": 0.38}, "W": {"effective_coordination_number": 4.18, "oxygen_bond_angstrom": 1.813, "share_of_its_oxygens_on_Si": 0.08, "share_of_its_oxygens_on_Hf": 0.54}}, "Si_O_Si_bridges": 47, "oxygens_on_one_Si": 2, "O_O_bonds": 0}, "structure_from_the_learned_potentials": {"cell_angstrom": [10.5, 10.5, 31.0], "elements": "Si Si O O Si O Si O Si Si O O O O O O Si O O Si O O Si O O O O O Si O O O O Si O O Si Si O O Si O Si Si O O Si Si O O O O O O Si O O O O O O O Si O O Si O Si Si O O Si O O O Hf Hf O Hf Hf O Hf Hf O O O O O O Hf O O O O O O O O O Hf Hf O O O Hf Hf O O O Hf O O O O Hf O Hf O O Hf Hf O Hf Hf Hf Hf O O O O O Hf O Hf O O O O O Hf O O O Hf O W O O O W Pb O O O O O O W W O W O O O O O O O O Pb O W", "tags": "1010111100011110001000011011000000011001111000111010100111000110000100011122122211121221221112212221211211121222212111221211212111222211212111221111111111111111111111111111", "positions_angstrom": [[0.304, 4.849, 11.349], [3.743, 7.962, 6.453], [9.097, 7.498, 13.441], [6.683, 7.696, 8.348], [8.59, 5.913, 13.432], [1.291, 7.979, 9.703], [5.971, 9.638, 12.311], [2.704, 5.626, 9.483], [7.82, 4.75, 7.506], [2.595, 2.684, 7.783], [5.491, 1.182, 6.62], [0.694, 0.651, 10.796], [4.366, 5.707, 12.668], [5.055, 0.403, 12.997], [5.892, 9.901, 10.716], [7.615, 5.301, 9.025], [2.109, 6.927, 8.763], [10.08, 1.79, 8.619], [6.002, 6.737, 10.725], [6.416, 6.373, 9.233], [4.412, 10.348, 8.582], [3.906, 3.559, 8.102], [4.159, 0.345, 7.045], [7.56, 9.583, 12.676], [5.37, 8.18, 12.751], [9.396, 4.462, 7.343], [3.797, 2.999, 12.848], [4.167, 1.324, 10.78], [6.806, 7.455, 6.736], [1.114, 6.364, 7.631], [6.284, 1.548, 9.116], [2.072, 2.208, 9.219], [2.573, 7.153, 5.601], [4.028, 4.717, 9.223], [5.128, 5.672, 8.57], [10.364, 6.024, 10.249], [10.184, 7.635, 9.789], [6.64, 1.864, 7.551], [7.368, 5.939, 6.481], [1.886, 4.816, 11.95], [1.1, 10.444, 12.211], [3.894, 9.512, 15.056], [9.025, 8.856, 12.512], [9.496, 8.738, 6.808], [3.752, 9.564, 6.153], [1.523, 3.654, 7.109], [3.849, 1.433, 12.36], [0.599, 2.008, 9.864], [4.285, 4.121, 10.677], [0.493, 5.216, 5.413], [8.352, 5.07, 14.814], [6.892, 3.44, 7.274], [2.325, 0.941, 12.734], [9.544, 8.254, 8.37], [1.056, 6.641, 6.039], [7.052, 6.002, 12.881], [9.342, 8.372, 10.97], [8.687, 2.358, 15.472], [3.296, 7.754, 8.018], [2.926, 1.389, 6.892], [8.011, 1.134, 7.153], [10.127, 10.033, 12.832], [3.5, 4.435, 12.075], [10.473, 7.84, 5.856], [5.292, 7.533, 6.121], [9.605, 1.288, 7.125], [10.063, 10.273, 6.743], [5.203, 0.544, 9.799], [0.107, 3.94, 6.405], [7.954, 8.522, 6.266], [10.096, 2.412, 6.017], [5.681, 6.623, 12.305], [3.595, 5.75, 21.707], [7.411, 4.06, 20.434], [2.031, 4.151, 23.77], [8.751, 0.65, 25.152], [7.277, 2.394, 19.36], [4.749, 7.656, 23.576], [3.504, 0.652, 25.161], [6.165, 2.402, 24.051], [6.049, 7.809, 20.048], [2.011, 9.307, 20.122], [1.573, 7.457, 17.611], [10.002, 4.154, 23.565], [3.123, 7.411, 19.917], [10.0, 0.653, 23.569], [4.8, 2.406, 25.528], [6.014, 9.47, 21.958], [4.75, 0.656, 23.573], [0.918, 5.902, 24.051], [1.269, 10.346, 15.21], [10.075, 7.892, 17.196], [0.452, 2.413, 22.006], [9.999, 7.654, 23.566], [2.03, 7.654, 23.771], [6.155, 2.798, 14.801], [10.048, 2.405, 25.526], [7.608, 9.403, 25.575], [7.608, 5.898, 25.58], [7.307, 9.356, 20.308], [6.165, 9.402, 24.053], [5.936, 5.251, 16.122], [8.592, 1.943, 20.995], [2.357, 2.403, 25.587], [9.932, 7.644, 21.392], [10.098, 0.658, 21.467], [3.641, 6.787, 17.196], [2.358, 9.403, 25.586], [0.816, 9.354, 21.911], [3.502, 7.652, 25.163], [7.28, 0.652, 23.76], [4.75, 4.16, 23.576], [2.03, 0.652, 23.773], [4.084, 1.408, 17.439], [0.917, 2.402, 24.055], [3.29, 1.039, 20.06], [7.39, 6.136, 19.885], [6.072, 5.929, 21.786], [10.049, 9.399, 25.526], [8.754, 7.649, 25.152], [9.416, 3.864, 21.531], [7.607, 2.4, 25.574], [4.831, 0.593, 21.425], [4.559, 7.55, 21.412], [0.916, 9.402, 24.054], [1.98, 5.682, 20.42], [7.28, 4.152, 23.761], [5.566, 2.43, 21.979], [1.759, 7.627, 15.508], [3.575, 9.416, 21.439], [7.277, 7.65, 23.768], [3.502, 4.152, 25.162], [10.049, 5.9, 25.523], [8.753, 4.15, 25.15], [0.832, 6.137, 21.981], [8.79, 9.51, 21.598], [4.8, 5.903, 25.537], [0.285, 4.314, 20.204], [2.357, 5.903, 25.582], [4.965, 4.245, 21.189], [9.362, 2.65, 18.566], [8.598, 7.792, 19.761], [4.802, 9.405, 25.532], [6.163, 5.9, 24.059], [6.31, 0.612, 19.96], [2.253, 9.084, 14.595], [0.024, 4.15, 16.517], [5.224, 2.865, 19.473], [7.041, 3.142, 17.43], [3.425, 2.4, 18.774], [0.226, 0.851, 17.582], [0.148, 3.348, 10.691], [3.805, 4.014, 17.45], [2.108, 9.271, 18.093], [7.129, 7.148, 17.74], [0.732, 7.659, 19.815], [5.475, 5.424, 19.163], [4.801, 5.461, 17.45], [10.297, 4.256, 18.222], [0.514, 0.235, 19.753], [8.332, 8.41, 17.37], [8.799, 5.898, 21.432], [1.904, 9.039, 12.717], [7.825, 9.037, 15.84], [8.88, 5.311, 18.465], [3.146, 3.924, 20.131], [1.36, 5.544, 18.357], [9.706, 5.084, 12.547], [8.076, 9.945, 18.385], [5.566, 0.58, 15.796], [1.67, 2.591, 18.32], [7.48, 3.561, 15.671]]}, "structure_after_r2SCAN": {"cell_angstrom": [10.5, 10.5, 31.0], "elements": "Si Si O O Si O Si O Si Si O O O O O O Si O O Si O O Si O O O O O Si O O O O Si O O Si Si O O Si O Si Si O O Si Si O O O O O O Si O O O O O O O Si O O Si O Si Si O O Si O O O Hf Hf O Hf Hf O Hf Hf O O O O O O Hf O O O O O O O O O Hf Hf O O O Hf Hf O O O Hf O O O O Hf O Hf O O Hf Hf O Hf Hf Hf Hf O O O O O Hf O Hf O O O O O Hf O O O Hf O W O O O W Pb O O O O O O W W O W O O O O O O O O Pb O W", "tags": "1010111100011110001000011011000000011001111000111010100111000110000100011122122211121221221112212221211211121222212111221211212111222211212111221111111111111111111111111111", "positions_angstrom": [[0.374, 4.887, 11.319], [3.743, 7.962, 6.453], [9.208, 7.587, 13.385], [6.683, 7.696, 8.348], [8.713, 6.023, 13.388], [1.319, 8.016, 9.679], [6.034, 9.683, 12.292], [2.699, 5.618, 9.469], [7.82, 4.75, 7.506], [2.595, 2.684, 7.783], [5.491, 1.182, 6.62], [0.735, 0.698, 10.803], [4.448, 5.735, 12.678], [5.162, 0.479, 12.938], [5.902, 9.891, 10.691], [7.615, 5.301, 9.025], [2.109, 6.927, 8.763], [10.08, 1.79, 8.619], [6.055, 6.744, 10.736], [6.416, 6.373, 9.233], [4.412, 10.348, 8.582], [3.906, 3.559, 8.102], [4.159, 0.345, 7.045], [7.625, 9.649, 12.628], [5.446, 8.221, 12.759], [9.396, 4.462, 7.343], [3.887, 3.039, 12.853], [4.178, 1.345, 10.763], [6.806, 7.455, 6.736], [1.114, 6.364, 7.631], [6.284, 1.548, 9.116], [2.072, 2.208, 9.219], [2.573, 7.153, 5.601], [4.028, 4.717, 9.223], [5.128, 5.672, 8.57], [10.419, 6.061, 10.22], [10.216, 7.67, 9.784], [6.64, 1.864, 7.551], [7.368, 5.939, 6.481], [1.951, 4.837, 11.935], [1.172, 10.5, 12.21], [3.984, 9.954, 15.02], [9.098, 8.947, 12.486], [9.496, 8.738, 6.808], [3.752, 9.564, 6.153], [1.523, 3.654, 7.109], [3.922, 1.477, 12.354], [0.604, 2.031, 9.862], [4.323, 4.15, 10.677], [0.493, 5.216, 5.413], [8.648, 5.252, 14.807], [6.892, 3.44, 7.274], [2.391, 1.005, 12.743], [9.544, 8.254, 8.37], [1.056, 6.641, 6.039], [7.145, 6.058, 12.904], [9.404, 8.451, 10.945], [9.047, 2.592, 15.45], [3.296, 7.754, 8.018], [2.926, 1.389, 6.892], [8.011, 1.134, 7.153], [10.2, 10.104, 12.822], [3.568, 4.47, 12.089], [10.473, 7.84, 5.856], [5.292, 7.533, 6.121], [9.605, 1.288, 7.125], [10.063, 10.273, 6.743], [5.206, 0.543, 9.799], [0.107, 3.94, 6.405], [7.954, 8.522, 6.266], [10.096, 2.412, 6.017], [5.761, 6.66, 12.324], [4.2, 6.204, 21.678], [7.976, 4.501, 20.43], [2.66, 4.609, 23.719], [9.38, 1.108, 25.1], [7.854, 2.819, 19.394], [5.378, 8.114, 23.525], [4.133, 1.11, 25.11], [6.794, 2.86, 24.0], [6.64, 8.248, 20.003], [2.617, 9.762, 20.077], [2.137, 7.865, 17.637], [10.631, 4.612, 23.514], [3.702, 7.841, 19.871], [10.63, 1.111, 23.518], [5.429, 2.864, 25.476], [6.641, 9.933, 21.899], [5.379, 1.114, 23.522], [1.547, 6.36, 24.0], [1.269, 10.391, 15.163], [10.634, 8.262, 17.204], [1.066, 2.859, 21.956], [10.628, 8.111, 23.515], [2.659, 8.112, 23.72], [6.439, 2.931, 14.931], [10.677, 2.863, 25.474], [8.237, 9.861, 25.524], [8.236, 6.356, 25.529], [7.908, 9.778, 20.228], [6.794, 9.86, 24.002], [6.385, 5.544, 16.071], [9.182, 2.38, 20.995], [2.986, 2.861, 25.536], [10.531, 8.09, 21.333], [10.706, 1.114, 21.427], [4.246, 7.268, 17.164], [2.988, 9.861, 25.535], [1.436, 9.815, 21.855], [4.132, 8.11, 25.112], [7.909, 1.11, 23.709], [5.379, 4.618, 23.525], [2.659, 1.11, 23.722], [4.52, 1.88, 17.401], [1.546, 2.86, 24.004], [3.851, 1.464, 20.039], [7.975, 6.549, 19.852], [6.678, 6.383, 21.752], [10.678, 9.857, 25.475], [9.383, 8.107, 25.101], [10.007, 4.314, 21.516], [8.236, 2.858, 25.523], [5.447, 1.028, 21.383], [5.158, 7.99, 21.367], [1.545, 9.86, 24.003], [2.581, 6.097, 20.4], [7.909, 4.61, 23.71], [6.22, 2.863, 21.918], [2.196, 7.806, 15.508], [4.2, 9.853, 21.374], [7.906, 8.108, 23.716], [4.132, 4.61, 25.111], [10.678, 6.358, 25.472], [9.382, 4.608, 25.099], [1.449, 6.609, 21.933], [9.405, 9.955, 21.503], [5.429, 6.361, 25.486], [0.869, 4.749, 20.195], [2.986, 6.361, 25.531], [5.568, 4.691, 21.183], [9.912, 3.039, 18.566], [9.18, 8.201, 19.699], [5.431, 9.863, 25.481], [6.792, 6.358, 24.008], [6.907, 1.035, 19.89], [2.426, 9.288, 14.548], [0.603, 4.478, 16.494], [5.763, 3.288, 19.45], [7.545, 3.508, 17.469], [3.965, 2.864, 18.804], [0.802, 1.271, 17.552], [0.181, 3.39, 10.661], [4.299, 4.522, 17.54], [2.68, 9.703, 18.04], [7.657, 7.406, 17.718], [1.319, 8.117, 19.755], [6.033, 5.836, 19.182], [5.365, 5.914, 17.457], [10.914, 4.621, 18.201], [1.093, 0.674, 19.695], [8.863, 8.68, 17.294], [9.408, 6.342, 21.392], [2.006, 9.113, 12.67], [8.392, 9.17, 15.715], [9.51, 5.693, 18.456], [3.71, 4.32, 20.195], [1.945, 5.948, 18.335], [9.773, 5.147, 12.491], [8.538, 10.246, 18.223], [5.811, 0.805, 15.877], [2.197, 3.092, 18.368], [7.818, 3.762, 15.682]]}, "run_times": ["melt and quench of 2 cells with the learned potential PET-MAD, 64 runs (172 atoms): 2,232 to 5,396 s each on 4 vCPUs (AMD EPYC, Intel Xeon).", "r²SCAN relaxation, 128 runs (172 atoms): 120 to 1,000 s each on 16 vCPUs (AMD EPYC, Intel Xeon).", "HSE06 single point, 4 runs (172 atoms): 479 to 562 s each on 16 vCPUs (AMD EPYC)."]}